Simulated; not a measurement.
{"formula": "Al4SiO8", "space_group": "C2/m", "property": "surface energy and band edges", "of": {"face": "(0 0 1)", "terminations": ["O, with Al at 0.51 Å beneath it as cut", "O, with Si at 0.54 Å beneath it as cut"]}, "method": {"name": "r²SCAN on a slab, with HSE06 for the band edges that are marked so", "program": "dft", "known_error": "We haven't tested such a face's values against measurement."}, "notes": ["The cut breaks 5.9 Al–O (1.76 Å) and 5.9 Si–O (1.72 Å) bonds per nm², for the two new faces together.", "The slab's two sides differ, so its energy and stress are their means, and any pair of numbers is in the order of the terminations.", "The slab is bare and stoichiometric. A learned potential (PET-OMat) chose its cut and starting positions, from which r²SCAN relaxed it, with its middle held. A reconstruction may have been missed.", "The remaining notes are on the crystal's structure and ground state.", "The gap in r²SCAN is typically 20 to 30% too narrow, by our tests."], "caution": "Some of these results are doubtful; see the notes after them.", "values": {"mean_surface_energy_J_per_m2": 1.18, "ionisation_energy_eV": null, "electron_affinity_eV": null, "mean_tensile_surface_stress_averaged_over_directions_N_per_m": 1.1, "outer_atoms_move_out_from_slab_middle_A": [{"O": {"least": -0.07, "greatest": 0.04}}, {"O": 0.07}]}, "structure": {"cell": {"a": 11.779, "b": 2.854, "c": 9.036, "beta": 125.56}, "sites": [["Al", "4i", 0.2415, 0, 0.6399], ["Al", "4i", 0.4611, 0, 0.2804], ["Si", "2a", 0, 0, 0], ["O", "4i", 0.1116, 0, 0.6974], ["O", "4i", 0.1577, 0, 0.2116], ["O", "4i", 0.3558, 0, 0.5391], ["O", "4i", 0.4427, 0, 0.0728]], "relaxed_in": "r²SCAN", "starting_structure": "a calculated one from the Open Quantum Materials Database", "slab": {"atoms": 78, "thickness_A": 22.1, "surface_cell": {"a": 2.85, "b": 11.78, "gamma": 90.0}}}, "ground_state": {"method": "r²SCAN", "program": "dft", "energy_above_hull_meV_per_atom": 61, "magnetic_order": "none"}, "notes_on_the_results": {"notes": ["Once relaxed, the slab seems to have an electric field inside, which tilts its levels from one face to the other. So its levels are unreliable, and aren't given as values.", "Relaxing forms new Al–O bonds of 1.88 Å in place of severed ones, and doubles the face's cell.", "It moves O atoms by up to 1.5 Å, so the values are of a face that has rearranged, and may no longer end as it was cut.", "The surface stress isn't converged with thickness: a thinner slab gives 1.7 N/m."]}, "run_times": {"this_property": ["The learned potential PET-OMat, first guess at the structure, which DFT may not use (13 atoms): 10 s on 4 vCPUs (Intel Xeon).", "The learned potential PET-OMat, screening and relaxations of candidate slabs, 3 runs (at most 128 atoms): from 63 s (1 face) to 15 min (15 faces) on 16 vCPUs, summing to 18 min.", "r²SCAN relaxation in a fixed cell (26 atoms, 18 k-points, cell with vacuum, 5 steps): 14 s on 4 vCPUs (AMD EPYC 9R45).", "r²SCAN relaxation in a fixed cell, 5 runs (cell with vacuum): from 13 s (39 atoms, 18 k-points, 5 steps) to 50 s (156 atoms, 4 k-points, 6 steps) on 16 vCPUs (AMD EPYC), summing to 2.7 min.", "r²SCAN single point, 5 runs: from 5 s (13 atoms, 120 k-points) to 36 s (26 atoms, 24 k-points, cell with vacuum) on 4 vCPUs, summing to 82 s.", "r²SCAN single point, 8 runs (cell with vacuum): from 12 s (39 atoms, 24 k-points) to 48 s (156 atoms, 9 k-points) on 16 vCPUs (AMD EPYC), summing to 3.3 min.", "r²SCAN single point with band energies, 3 runs (cell with vacuum): from 24 s (39 atoms, 24 k-points, bands at 44 k-points) to 82 s (156 atoms, 9 k-points, bands at 14 k-points) on 16 vCPUs (AMD EPYC), summing to 2.8 min.", "r²SCAN single point with band energies, 2 runs (13 atoms, bands at 1 k-point): 7 s (48 k-points) and 8 s (81 k-points) on 4 vCPUs (AMD EPYC).", "HSE06 single point with band energies (13 atoms, 48 k-points, bands at 1 k-point): 7 s on 16 vCPUs (AMD EPYC).", "HSE06 single point, 3 runs (cell with vacuum): from 17 s (26 atoms, 10 k-points) to 1.7 min (104 atoms, 4 k-points) on 16 vCPUs (AMD EPYC), summing to 3.0 min.", "Together these used 8.0 vCPU-hours.", "These runs were for 3 cuts of its faces together."]}}